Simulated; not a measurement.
{"formula": "V2Ag3Sb4", "space_group": "P6_3/mmc", "property": "relaxed structure and formation energy", "method": {"name": "r²SCAN", "program": "dft", "known_error": "On magnetic metals in our tests, it missed measured formation enthalpies by 0.08 eV per atom and volumes by 2% on average. Its competing phases and elements may have used any of our builds. Put on one zero, their energies agreed within 0.13 meV per atom in nine of ten, but about one magnetic run in fifty ended in another state."}, "notes": ["A learned potential took the relaxation's first steps, and DFT finished it. No distortion of lower symmetry was looked for, except any that an order of spins or orbitals brings, so the crystal may be unstable against one.", "The values with spin–orbit coupling rest on a further run, with no atom moved and the spins started along c. All the others leave it out.", "The hull is built from a list of measured and predicted phases of these elements, in the same method. Most of those were relaxed by a learned potential and then loosely by DFT, which in a few left the potential's cell as it was.", "In our tests the cohesive energies of 22 transition metals missed by 0.4 eV per atom on average, and a compound carries its elements' errors in proportion.", "The states at the Fermi level are averaged over about 0.1 eV.", "A label such as V1 counts that element's sites, in the structure's order.", "The formation energy is relative to bcc V, fcc Ag and rhombohedral Sb.", "Our list of phases has no other structure of this formula, so none was compared.", "r²SCAN can give a metal moments that are too large, or that the real one lacks, and can choose the wrong order."], "caution": "Some of these results are doubtful; see the notes after them.", "structure": {"cell": {"a": 8.879, "c": 5.604}, "sites": [["V", "2a", 0, 0, 0], ["V", "2c", "1/3", "2/3", 0.25], ["Ag", "6g", 0.5, 0, 0], ["Sb", "2d", "1/3", "2/3", 0.75], ["Sb", "6h", 0.1533, 0.3066, 0.25]], "relaxed_in": "r²SCAN", "before_relaxation": {"source": "a guess, made by putting other elements into another crystal's structure, and relaxing or resizing it with learned potentials", "space_group": "P6_3/mmc", "cell": {"a": 8.872, "c": 5.537}, "sites": [["V", "2a", 0, 0, 0], ["V", "2c", "1/3", "2/3", 0.25], ["Ag", "6g", 0.5, 0, 0], ["Sb", "2d", "1/3", "2/3", 0.75], ["Sb", "6h", 0.1544, 0.3088, 0.25]]}}, "values": {"formation_energy_eV_per_atom": -0.057, "energy_above_hull_meV_per_atom": 71, "cohesive_energy_eV_per_atom": 3.18, "band_gap_eV": 0.0, "states_at_fermi_level_per_eV_per_atom": 0.37, "unenhanced_sommerfeld_coefficient_mJ_per_K2_per_mol_of_atoms": 0.88, "density_g_per_cm3": 7.92, "volume_Å3_per_atom": 21.26, "magnetic_order": "ferrimagnetic", "kind_of_order_is_decided_in_this_method": true, "net_moment_μB_per_formula_unit": 0.03, "formation_energy_with_spin_orbit_eV_per_atom": -0.056, "band_gap_with_spin_orbit_eV": 0.0, "states_at_fermi_level_with_spin_orbit_per_eV_per_atom": 0.38, "dimensions_of_bonding": 3, "is_polar": false, "nearest_neighbours_Å": {"V–Sb": 2.74, "Ag–Ag": 2.8}, "neighbours": {"V1": "6 Sb at 2.74 Å and 2 V at 2.80 Å", "V2": "5 Sb (3 at 2.77 and 2 at 2.80 Å) and 6 Ag at 2.92 Å", "Ag": "2 Ag at 2.80 Å, 2 V at 2.92 Å and 6 Sb (2 at 2.92 and 4 at 3.02 Å)", "Sb1": "2 V at 2.80 Å and 6 Ag at 2.92 Å", "Sb2": "3 V (2 at 2.74 and 1 at 2.77 Å) and 4 Ag at 3.02 Å"}, "shortest_distances_of_other_pairs_Å": {"Sb–Sb": 3.66}, "lowest_mixture_of_other_formulas": [{"formula": "V3Sb4", "space_group": "C2/m", "share_of_atoms": 0.518, "formation_energy_eV_per_atom": -0.247, "structure_is_from": "Alexandria"}, {"formula": "Ag", "share_of_atoms": 0.333}, {"formula": "Sb", "share_of_atoms": 0.148}], "energy_above_that_mixture_meV_per_atom": 71}, "notes_on_the_results": {"notes": ["The relaxed crystal is itself among the listed phases, one built by analogy with a form of V₂Cu₃Sb₄.", "In its magnetic order, a distortion shifts atoms by up to 0.02 Å, which is averaged out in the structure that is given."]}, "run_times": {"relaxation_and_ground_state": ["The learned potential PET-OMat, first guess at the structure, which DFT may not use (18 atoms): 8 s on 4 vCPUs (Intel Xeon).", "r²SCAN single point, 3 runs (18 atoms): from 25 s to 37 s (both of those: 36 k-points, spin-polarised) on 4 vCPUs (Intel Xeon), summing to 88 s.", "r²SCAN single point, 11 runs (spin-polarised): from 16 s (18 atoms, 175 k-points, light settings) to 2.6 min (36 atoms, 100 k-points, light settings) on 16 vCPUs (Intel Xeon), summing to 11 min.", "r²SCAN relaxation, 2 runs (spin-polarised, 5 steps): 41 s (18 atoms, 175 k-points) and 2.1 min (36 atoms, 100 k-points) on 16 vCPUs (Intel Xeon).", "r²SCAN single point (18 atoms, 175 k-points, spin-polarised, light settings): 3.6 min on 16 vCPUs (Intel Xeon).", "r²SCAN relaxation (18 atoms, 175 k-points, spin-polarised, 6 steps): 3.6 min on 16 vCPUs (Intel Xeon).", "r²SCAN single point with band energies (36 atoms, 144 k-points, bands at 38 k-points, spin-polarised): 94 s on 16 vCPUs (Intel Xeon).", "r²SCAN single point with density of states (36 atoms, 36 k-points, 288-point k-mesh for the density of states, spin-polarised): 68 s on 16 vCPUs (Intel Xeon).", "r²SCAN+SOC single point with density of states (36 atoms, 36 k-points, 288-point k-mesh for the density of states): 5.0 min on 16 vCPUs (Intel Xeon).", "Together these used 7.9 vCPU-hours."]}}